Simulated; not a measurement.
{"material": "amorphous Ge₂In₂O₇ on GaN", "family": "amorphous insulators on GaN and silicon carbide", "design": {"channel": "GaN", "host": "In", "guest": "Ge", "share": 0.5, "nitrogen": 0}, "what": "one periodic stack of amorphous Ge₂In₂O₇ and GaN(0001), with two interfaces", "formula": "Ga120In22Ge22H18N120O86", "method": "Quenched from the melt with the learned potential PET-MAD, and partly relaxed in r²SCAN with the channel's inner planes held. The barriers use this stack's line-up, HSE06 edges for the channel, and dielectric-dependent PBE0 edges for the vibrating glass. The channel is two mirrored halves, whose backs are capped with hydrogen and face each other across a gap.", "check_against_measurements": {"summary": "Barriers for holes were compared with 18 photoemission values from three groups, mostly of simple oxides on GaN. A change of insulator within one group's values was 0.63 eV off, against 1.03 eV for predicting no change, but among the metal oxides alone it was hardly better than predicting no change. Barriers for electrons failed the same check (1.6 eV off, no better than no change), and oxynitrides, the interface's own dipole and the other properties are unchecked.", "properties": {"barrier for holes": {"bar": "missed, with an error in a change of 0.63 eV, where 0.5 was allowed and predicting no change gives 1.03", "least_change_taken_as_resolved": "0.65 eV"}}, "failed": {"barrier for electrons": "an error in a change of 1.63 eV, against a bar of 0.50 and 1.60 for predicting no change"}}, "known_limit": "Against 12 measured cases on GaN and SiC, ten of this method's conduction edges were within about 0.8 eV, as often high as low. MgO's was about 3 eV too low, and that of an oxide of Al and Ti 1.5 eV too high. So a change in the barrier for electrons between insulators was no better than predicting none.", "caveats": ["By our own rule, a cell is partly crystallised if its cations' strongest Bragg peak is over half a perfect crystal's. Glassy ones have 0.15 to 0.4 of it, and some lie between.", "The hybrid's gaps of these glasses can miss those of real films by about 2 eV either way. Silica's is 9.9 eV against a measured 8.9 (Afanas'ev and Stesmans, 2000), and MgO's barriers on GaN are 2.3 eV for holes and 0.1 for electrons, against a measured 1.2 and 2.8 (Supardan and colleagues, 2019)."], "quench_ps": 13.8, "partly_crystallised": false, "strongest_bragg_peak_of_the_cations": 0.269, "barriers_ev": {"electrons": -0.245, "holes": 1.057}, "r2scan_gap_at_one_k_point_ev": 2.071, "largest_force_left_ev_angstrom": 0.096, "structure_from_learned_potential": {"lattice_angstrom": [[9.567, 5.524, 0.0], [-9.567, 5.524, 0.0], [0.0, 0.0, 48.245]], "sites_fractional": [["Ga", 0.9995, 0.5015, 0.5812], ["Ga", 0.1629, 0.8351, 0.5805], ["Ga", 0.0045, 0.006, 0.5793], ["Ga", 0.166, 0.3358, 0.5811], ["Ga", 0.3312, 0.6696, 0.5823], ["Ga", 0.3329, 0.1705, 0.5824], ["Ga", 0.4963, 0.4995, 0.5823], ["Ga", 0.664, 0.8338, 0.5827], ["Ga", 0.4957, 0.0015, 0.5792], ["Ga", 0.6645, 0.3353, 0.5826], ["Ga", 0.8364, 0.6771, 0.5812], ["Ga", 0.8329, 0.1674, 0.5806], ["N", 0.1651, 0.6684, 0.5679], ["N", 0.3299, 0.0034, 0.5677], ["N", 0.1714, 0.1741, 0.5674], ["N", 0.3319, 0.5041, 0.5688], ["N", 0.4994, 0.8358, 0.5683], ["N", 0.4998, 0.3359, 0.5682], ["N", 0.6641, 0.6675, 0.569], ["N", 0.8316, 0.9992, 0.5685], ["N", 0.6657, 0.1678, 0.5683], ["N", 0.8314, 0.5046, 0.5698], ["N", 0.0005, 0.8364, 0.5667], ["N", 0.9985, 0.3334, 0.5674], ["Ga", 0.1667, 0.6667, 0.5278], ["Ga", 0.3324, 0.0008, 0.5275], ["Ga", 0.1682, 0.1682, 0.5275], ["Ga", 0.3333, 0.5007, 0.5282], ["Ga", 0.5, 0.8331, 0.5279], ["Ga", 0.5, 0.3337, 0.5281], ["Ga", 0.666, 0.6665, 0.5283], ["Ga", 0.8326, 0.9994, 0.5279], ["Ga", 0.6668, 0.1673, 0.5277], ["Ga", 0.8329, 0.5005, 0.5285], ["Ga", 0.0001, 0.8332, 0.527], ["Ga", 0.0002, 0.3334, 0.5275], ["N", 0.0, 0.5, 0.5145], ["N", 0.1667, 0.8333, 0.5145], ["N", 0.0, 0.0, 0.5145], ["N", 0.1667, 0.3333, 0.5145], ["N", 0.3333, 0.6667, 0.5145], ["N", 0.3333, 0.1667, 0.5145], ["N", 0.5, 0.5, 0.5145], ["N", 0.6667, 0.8333, 0.5145], ["N", 0.5, 0.0, 0.5145], ["N", 0.6667, 0.3333, 0.5145], ["N", 0.8333, 0.6667, 0.5145], ["N", 0.8333, 0.1667, 0.5145], ["Ga", 0.0, 0.5, 0.4739], ["Ga", 0.1667, 0.8333, 0.4739], ["Ga", 0.0, 0.0, 0.4739], ["Ga", 0.1667, 0.3333, 0.4739], ["Ga", 0.3333, 0.6667, 0.4739], ["Ga", 0.3333, 0.1667, 0.4739], ["Ga", 0.5, 0.5, 0.4739], ["Ga", 0.6667, 0.8333, 0.4739], ["Ga", 0.5, 0.0, 0.4739], ["Ga", 0.6667, 0.3333, 0.4739], ["Ga", 0.8333, 0.6667, 0.4739], ["Ga", 0.8333, 0.1667, 0.4739], ["N", 0.1667, 0.6667, 0.4606], ["N", 0.3333, 1.0, 0.4606], ["N", 0.1667, 0.1667, 0.4606], ["N", 0.3333, 0.5, 0.4606], ["N", 0.5, 0.8333, 0.4606], ["N", 0.5, 0.3333, 0.4606], ["N", 0.6667, 0.6667, 0.4606], ["N", 0.8333, 1.0, 0.4606], ["N", 0.6667, 0.1667, 0.4606], ["N", 0.8333, 0.5, 0.4606], ["N", 0.0, 0.8333, 0.4606], ["N", 1.0, 0.3333, 0.4606], ["Ga", 0.1667, 0.6667, 0.4201], ["Ga", 0.3333, 1.0, 0.4201], ["Ga", 0.1667, 0.1667, 0.4201], ["Ga", 0.3333, 0.5, 0.4201], ["Ga", 0.5, 0.8333, 0.4201], ["Ga", 0.5, 0.3333, 0.4201], ["Ga", 0.6667, 0.6667, 0.4201], ["Ga", 0.8333, 1.0, 0.4201], ["Ga", 0.6667, 0.1667, 0.4201], ["Ga", 0.8333, 0.5, 0.4201], ["Ga", 0.0, 0.8333, 0.4201], ["Ga", 1.0, 0.3333, 0.4201], ["N", 0.0, 0.5, 0.4068], ["N", 0.1667, 0.8333, 0.4068], ["N", 0.0, 0.0, 0.4068], ["N", 0.1667, 0.3333, 0.4068], ["N", 0.3333, 0.6667, 0.4068], ["N", 0.3333, 0.1667, 0.4068], ["N", 0.5, 0.5, 0.4068], ["N", 0.6667, 0.8333, 0.4068], ["N", 0.5, 0.0, 0.4068], ["N", 0.6667, 0.3333, 0.4068], ["N", 0.8333, 0.6667, 0.4068], ["N", 0.8333, 0.1667, 0.4068], ["Ga", 0.0, 0.5, 0.3662], ["Ga", 0.1667, 0.8333, 0.3662], ["Ga", 0.0, 0.0, 0.3662], ["Ga", 0.1667, 0.3333, 0.3662], ["Ga", 0.3333, 0.6667, 0.3662], ["Ga", 0.3333, 0.1667, 0.3662], ["Ga", 0.5, 0.5, 0.3662], ["Ga", 0.6667, 0.8333, 0.3662], ["Ga", 0.5, 0.0, 0.3662], ["Ga", 0.6667, 0.3333, 0.3662], ["Ga", 0.8333, 0.6667, 0.3662], ["Ga", 0.8333, 0.1667, 0.3662], ["N", 0.1667, 0.6667, 0.353], ["N", 0.3333, 1.0, 0.353], ["N", 0.1667, 0.1667, 0.353], ["N", 0.3333, 0.5, 0.353], ["N", 0.5, 0.8333, 0.353], ["N", 0.5, 0.3333, 0.353], ["N", 0.6667, 0.6667, 0.353], ["N", 0.8333, 1.0, 0.353], ["N", 0.6667, 0.1667, 0.353], ["N", 0.8333, 0.5, 0.353], ["N", 0.0, 0.8333, 0.353], ["N", 1.0, 0.3333, 0.353], ["H", 0.3333, 1.0, 0.3318], ["H", 0.1667, 0.1667, 0.3318], ["H", 0.3333, 0.5, 0.3318], ["H", 0.5, 0.8333, 0.3318], ["H", 0.6667, 0.6667, 0.3318], ["H", 0.6667, 0.1667, 0.3318], ["H", 0.8333, 0.5, 0.3318], ["H", 0.0, 0.8333, 0.3318], ["H", 1.0, 0.3333, 0.3318], ["Ga", 0.998, 0.499, 0.0009], ["Ga", 0.1679, 0.8289, 0.0015], ["Ga", 0.0042, 0.996, 0.0016], ["Ga", 0.1667, 0.3294, 0.0012], ["Ga", 0.3343, 0.661, 0.9999], ["Ga", 0.3371, 0.1612, 0.9991], ["Ga", 0.4964, 0.4887, 0.0005], ["Ga", 0.6657, 0.8242, 0.0008], ["Ga", 0.5032, 0.9932, 0.0006], ["Ga", 0.6693, 0.3299, 0.999], ["Ga", 0.8355, 0.6631, 0.0011], ["Ga", 0.8335, 0.1573, 0.9985], ["N", 0.1683, 0.6631, 0.0137], ["N", 0.335, 0.9944, 0.0133], ["N", 0.1728, 0.1658, 0.0135], ["N", 0.3323, 0.4945, 0.014], ["N", 0.5, 0.8265, 0.0139], ["N", 0.5009, 0.3254, 0.0136], ["N", 0.6658, 0.6571, 0.0133], ["N", 0.8338, 0.993, 0.0136], ["N", 0.6699, 0.1614, 0.0124], ["N", 0.8339, 0.4975, 0.0141], ["N", 0.0029, 0.8299, 0.0143], ["N", 0.9964, 0.3291, 0.0126], ["Ga", 0.1673, 0.6662, 0.0539], ["Ga", 0.3338, 0.9998, 0.0538], ["Ga", 0.1685, 0.1671, 0.0538], ["Ga", 0.3334, 0.4995, 0.054], ["Ga", 0.4998, 0.8323, 0.0539], ["Ga", 0.5002, 0.3321, 0.0536], ["Ga", 0.6664, 0.6652, 0.0538], ["Ga", 0.8332, 0.9994, 0.0538], ["Ga", 0.6676, 0.1664, 0.0532], ["Ga", 0.8331, 0.4995, 0.054], ["Ga", 0.0004, 0.833, 0.0543], ["Ga", 0.999, 0.3325, 0.0534], ["N", 0.0, 0.5, 0.0671], ["N", 0.1667, 0.8333, 0.0671], ["N", 0.0, 0.0, 0.0671], ["N", 0.1667, 0.3333, 0.0671], ["N", 0.3333, 0.6667, 0.0671], ["N", 0.3333, 0.1667, 0.0671], ["N", 0.5, 0.5, 0.0671], ["N", 0.6667, 0.8333, 0.0671], ["N", 0.5, 0.0, 0.0671], ["N", 0.6667, 0.3333, 0.0671], ["N", 0.8333, 0.6667, 0.0671], ["N", 0.8333, 0.1667, 0.0671], ["Ga", 0.0, 0.5, 0.1077], ["Ga", 0.1667, 0.8333, 0.1077], ["Ga", 0.0, 0.0, 0.1077], ["Ga", 0.1667, 0.3333, 0.1077], ["Ga", 0.3333, 0.6667, 0.1077], ["Ga", 0.3333, 0.1667, 0.1077], ["Ga", 0.5, 0.5, 0.1077], ["Ga", 0.6667, 0.8333, 0.1077], ["Ga", 0.5, 0.0, 0.1077], ["Ga", 0.6667, 0.3333, 0.1077], ["Ga", 0.8333, 0.6667, 0.1077], ["Ga", 0.8333, 0.1667, 0.1077], ["N", 0.1667, 0.6667, 0.1209], ["N", 0.3333, 1.0, 0.1209], ["N", 0.1667, 0.1667, 0.1209], ["N", 0.3333, 0.5, 0.1209], ["N", 0.5, 0.8333, 0.1209], ["N", 0.5, 0.3333, 0.1209], ["N", 0.6667, 0.6667, 0.1209], ["N", 0.8333, 1.0, 0.1209], ["N", 0.6667, 0.1667, 0.1209], ["N", 0.8333, 0.5, 0.1209], ["N", 0.0, 0.8333, 0.1209], ["N", 1.0, 0.3333, 0.1209], ["Ga", 0.1667, 0.6667, 0.1615], ["Ga", 0.3333, 1.0, 0.1615], ["Ga", 0.1667, 0.1667, 0.1615], ["Ga", 0.3333, 0.5, 0.1615], ["Ga", 0.5, 0.8333, 0.1615], ["Ga", 0.5, 0.3333, 0.1615], ["Ga", 0.6667, 0.6667, 0.1615], ["Ga", 0.8333, 1.0, 0.1615], ["Ga", 0.6667, 0.1667, 0.1615], ["Ga", 0.8333, 0.5, 0.1615], ["Ga", 0.0, 0.8333, 0.1615], ["Ga", 1.0, 0.3333, 0.1615], ["N", 0.0, 0.5, 0.1748], ["N", 0.1667, 0.8333, 0.1748], ["N", 0.0, 0.0, 0.1748], ["N", 0.1667, 0.3333, 0.1748], ["N", 0.3333, 0.6667, 0.1748], ["N", 0.3333, 0.1667, 0.1748], ["N", 0.5, 0.5, 0.1748], ["N", 0.6667, 0.8333, 0.1748], ["N", 0.5, 0.0, 0.1748], ["N", 0.6667, 0.3333, 0.1748], ["N", 0.8333, 0.6667, 0.1748], ["N", 0.8333, 0.1667, 0.1748], ["Ga", 0.0, 0.5, 0.2153], ["Ga", 0.1667, 0.8333, 0.2153], ["Ga", 0.0, 0.0, 0.2153], ["Ga", 0.1667, 0.3333, 0.2153], ["Ga", 0.3333, 0.6667, 0.2153], ["Ga", 0.3333, 0.1667, 0.2153], ["Ga", 0.5, 0.5, 0.2153], ["Ga", 0.6667, 0.8333, 0.2153], ["Ga", 0.5, 0.0, 0.2153], ["Ga", 0.6667, 0.3333, 0.2153], ["Ga", 0.8333, 0.6667, 0.2153], ["Ga", 0.8333, 0.1667, 0.2153], ["N", 0.1667, 0.6667, 0.2286], ["N", 0.3333, 1.0, 0.2286], ["N", 0.1667, 0.1667, 0.2286], ["N", 0.3333, 0.5, 0.2286], ["N", 0.5, 0.8333, 0.2286], ["N", 0.5, 0.3333, 0.2286], ["N", 0.6667, 0.6667, 0.2286], ["N", 0.8333, 1.0, 0.2286], ["N", 0.6667, 0.1667, 0.2286], ["N", 0.8333, 0.5, 0.2286], ["N", 0.0, 0.8333, 0.2286], ["N", 1.0, 0.3333, 0.2286], ["H", 0.3333, 1.0, 0.2497], ["H", 0.1667, 0.1667, 0.2497], ["H", 0.3333, 0.5, 0.2497], ["H", 0.5, 0.8333, 0.2497], ["H", 0.6667, 0.6667, 0.2497], ["H", 0.6667, 0.1667, 0.2497], ["H", 0.8333, 0.5, 0.2497], ["H", 0.0, 0.8333, 0.2497], ["H", 1.0, 0.3333, 0.2497], ["O", 0.9876, 0.1157, 0.7646], ["In", 0.9971, 0.7602, 0.6984], ["Ge", 0.5316, 0.1477, 0.6941], ["O", 0.9992, 0.4779, 0.6184], ["Ge", 0.0934, 0.3158, 0.6914], ["Ge", 0.354, 0.9854, 0.9473], ["O", 0.6834, 0.4442, 0.7702], ["O", 0.0546, 0.0225, 0.6154], ["O", 0.8452, 0.8906, 0.9216], ["Ge", 0.0447, 0.6806, 0.9415], ["In", 0.0185, 0.5377, 0.8786], ["O", 0.4683, 0.3593, 0.8144], ["O", 0.0366, 0.0155, 0.9644], ["O", 0.3617, 0.1884, 0.6207], ["O", 0.866, 0.9647, 0.6574], ["O", 0.6153, 0.119, 0.6614], ["O", 0.6667, 0.3046, 0.7085], ["O", 0.8492, 0.173, 0.6194], ["O", 0.4596, 0.4516, 0.9632], ["In", 0.6738, 0.9452, 0.9344], ["Ge", 0.6454, 0.4576, 0.8069], ["O", 0.9683, 0.9416, 0.8167], ["In", 0.6187, 0.6918, 0.8752], ["Ge", 0.9999, 0.3339, 0.6319], ["O", 0.1841, 0.8335, 0.9609], ["O", 0.5169, 0.4771, 0.6743], ["O", 0.9527, 0.1513, 0.7062], ["O", 0.0523, 0.7034, 0.8538], ["In", 0.0252, 0.9577, 0.7747], ["O", 0.8297, 0.8168, 0.8634], ["In", 0.3699, 0.1435, 0.8097], ["O", 0.8931, 0.0991, 0.8659], ["O", 0.3461, 0.9008, 0.7585], ["O", 0.2965, 0.3142, 0.8677], ["Ge", 0.2663, 0.4505, 0.8759], ["O", 0.1595, 0.9779, 0.8751], ["In", 0.2186, 0.7657, 0.7879], ["O", 0.498, 0.267, 0.9012], ["O", 0.6488, 0.7934, 0.9635], ["O", 0.1157, 0.4357, 0.8631], ["Ge", 0.307, 0.8293, 0.6323], ["O", 0.0603, 0.9216, 0.669], ["O", 0.1184, 0.9132, 0.7316], ["In", 0.5023, 0.08, 0.884], ["Ge", 0.2039, 0.877, 0.8552], ["O", 0.5989, 0.4991, 0.8666], ["O", 0.1478, 0.1894, 0.6769], ["Ge", 0.811, 0.1858, 0.8807], ["O", 0.0151, 0.5325, 0.9625], ["O", 0.5462, 0.7957, 0.676], ["O", 0.771, 0.4191, 0.8218], ["O", 0.6838, 0.1569, 0.8552], ["O", 0.017, 0.7357, 0.7934], ["O", 0.4, 0.6112, 0.8618], ["O", 0.952, 0.7101, 0.9147], ["In", 0.3248, 0.3293, 0.6482], ["In", 0.6857, 0.5017, 0.6984], ["O", 0.3656, 0.1398, 0.9611], ["In", 0.9065, 0.7363, 0.8296], ["O", 0.7943, 0.2319, 0.7614], ["O", 0.1293, 0.6273, 0.9158], ["O", 0.6773, 0.0837, 0.9056], ["O", 0.4392, 0.1729, 0.8525], ["Ge", 0.2872, 0.0068, 0.7452], ["Ge", 0.008, 0.1377, 0.9479], ["O", 0.8468, 0.7361, 0.6187], ["O", 0.3502, 0.9618, 0.9129], ["O", 0.6525, 0.8288, 0.6211], ["Ge", 0.5075, 0.1688, 0.6363], ["In", 0.8027, 0.9564, 0.8319], ["O", 0.7109, 0.6335, 0.8136], ["O", 0.517, 0.9959, 0.71], ["O", 0.6499, 0.3073, 0.6202], ["Ge", 0.4141, 0.7586, 0.843], ["O", 0.2636, 0.4476, 0.6757], ["In", 0.4407, 0.5856, 0.6975], ["O", 0.5543, 0.7717, 0.9083], ["Ge", 0.4299, 0.8389, 0.6921], ["Ge", 0.8224, 0.0903, 0.7646], ["O", 0.842, 0.1164, 0.96], ["Ge", 0.7509, 0.81, 0.7351], ["In", 0.6491, 0.6497, 0.643], ["O", 0.4625, 0.9969, 0.6188], ["O", 0.3453, 0.6953, 0.7161], ["In", 0.6186, 0.2454, 0.7519], ["O", 0.885, 0.8808, 0.7094], ["O", 0.7693, 0.0659, 0.8014], ["O", 0.9783, 0.3272, 0.6671], ["O", 0.4245, 0.1514, 0.7274], ["O", 0.596, 0.8408, 0.8458], ["O", 0.4838, 0.4969, 0.6203], ["O", 0.4372, 0.1853, 0.669], ["Ge", 0.9836, 0.0319, 0.6875], ["O", 0.319, 0.698, 0.8135], ["O", 0.6548, 0.5882, 0.9233], ["In", 0.5535, 0.3635, 0.9387], ["O", 0.3242, 0.6324, 0.9624], ["O", 0.3573, 0.861, 0.8637], ["O", 0.4927, 0.9693, 0.9622], ["O", 0.8803, 0.3505, 0.8957], ["O", 0.8384, 0.7787, 0.7618], ["O", 0.107, 0.6567, 0.6939], ["In", 0.9887, 0.9931, 0.8872], ["In", 0.1549, 0.4813, 0.9393], ["O", 0.3285, 0.8663, 0.6676], ["O", 0.6921, 0.3484, 0.9624], ["O", 0.2447, 0.9298, 0.8208], ["O", 0.1623, 0.8307, 0.619], ["O", 0.2989, 0.4768, 0.9122], ["O", 0.5401, 0.1517, 0.7902], ["O", 0.1527, 0.3301, 0.62], ["O", 0.3352, 0.6994, 0.62], ["O", 0.8854, 0.694, 0.9636], ["O", 0.861, 0.5869, 0.7219], ["O", 0.1236, 0.3082, 0.9629], ["Ge", 0.9615, 0.8888, 0.6381], ["O", 0.1209, 0.421, 0.7215], ["In", 0.7193, 0.2168, 0.8129], ["In", 0.7001, 0.9985, 0.6469], ["Ge", 0.8182, 0.728, 0.9323], ["O", 0.2447, 0.0836, 0.7739], ["O", 0.7034, 0.9319, 0.7466], ["In", 0.8898, 0.6086, 0.7628], ["In", 0.4813, 0.6212, 0.939], ["Ge", 0.464, 0.3288, 0.8685], ["O", 0.0386, 0.1661, 0.9132], ["Ge", 0.1485, 0.5912, 0.7222], ["O", 0.8002, 0.6632, 0.6706], ["O", 0.6149, 0.6464, 0.7233], ["O", 0.0975, 0.6137, 0.7553]]}, "structure_after_r2scan": {"lattice_angstrom": [[9.567, 5.524, 0.0], [-9.567, 5.524, 0.0], [0.0, 0.0, 48.245]], "sites_fractional": [["Ga", 0.9983, 0.5022, 0.5806], ["Ga", 0.1617, 0.8344, 0.5805], ["Ga", 0.0003, 0.0005, 0.5815], ["Ga", 0.1637, 0.3346, 0.5812], ["Ga", 0.3302, 0.6704, 0.5826], ["Ga", 0.3317, 0.1685, 0.5819], ["Ga", 0.4924, 0.4967, 0.581], ["Ga", 0.6637, 0.8353, 0.5823], ["Ga", 0.4963, 0.0024, 0.5793], ["Ga", 0.664, 0.3362, 0.5819], ["Ga", 0.8339, 0.6749, 0.5804], ["Ga", 0.8326, 0.168, 0.581], ["N", 0.1648, 0.6685, 0.5678], ["N", 0.33, 0.0024, 0.5677], ["N", 0.167, 0.1699, 0.5685], ["N", 0.3287, 0.5035, 0.5687], ["N", 0.4983, 0.836, 0.5683], ["N", 0.4976, 0.3342, 0.5676], ["N", 0.6605, 0.6667, 0.5686], ["N", 0.8317, 0.0003, 0.5688], ["N", 0.6657, 0.1684, 0.5684], ["N", 0.8304, 0.5038, 0.5689], ["N", 0.9998, 0.8359, 0.5667], ["N", 0.9974, 0.3332, 0.5675], ["Ga", 0.1669, 0.6669, 0.5278], ["Ga", 0.3325, 0.0006, 0.5275], ["Ga", 0.1671, 0.1672, 0.5281], ["Ga", 0.3325, 0.5008, 0.5281], ["Ga", 0.4998, 0.8332, 0.5279], ["Ga", 0.4997, 0.3333, 0.5277], ["Ga", 0.6655, 0.6667, 0.5281], ["Ga", 0.8331, 0.9998, 0.5281], ["Ga", 0.667, 0.1672, 0.5277], ["Ga", 0.8328, 0.5005, 0.5281], ["Ga", 0.0003, 0.8337, 0.5271], ["Ga", 1.0, 0.3332, 0.5275], ["N", 0.0, 0.5, 0.5145], ["N", 0.1667, 0.8333, 0.5145], ["N", 0.0, 0.0, 0.5145], ["N", 0.1667, 0.3333, 0.5145], ["N", 0.3333, 0.6667, 0.5145], ["N", 0.3333, 0.1667, 0.5145], ["N", 0.5, 0.5, 0.5145], ["N", 0.6667, 0.8333, 0.5145], ["N", 0.5, 0.0, 0.5145], ["N", 0.6667, 0.3333, 0.5145], ["N", 0.8333, 0.6667, 0.5145], ["N", 0.8333, 0.1667, 0.5145], ["Ga", 0.0, 0.5, 0.4739], ["Ga", 0.1667, 0.8333, 0.4739], ["Ga", 0.0, 0.0, 0.4739], ["Ga", 0.1667, 0.3333, 0.4739], ["Ga", 0.3333, 0.6667, 0.4739], ["Ga", 0.3333, 0.1667, 0.4739], ["Ga", 0.5, 0.5, 0.4739], ["Ga", 0.6667, 0.8333, 0.4739], ["Ga", 0.5, 0.0, 0.4739], ["Ga", 0.6667, 0.3333, 0.4739], ["Ga", 0.8333, 0.6667, 0.4739], ["Ga", 0.8333, 0.1667, 0.4739], ["N", 0.1667, 0.6667, 0.4606], ["N", 0.3333, 1.0, 0.4606], ["N", 0.1667, 0.1667, 0.4606], ["N", 0.3333, 0.5, 0.4606], ["N", 0.5, 0.8333, 0.4606], ["N", 0.5, 0.3333, 0.4606], ["N", 0.6667, 0.6667, 0.4606], ["N", 0.8333, 1.0, 0.4606], ["N", 0.6667, 0.1667, 0.4606], ["N", 0.8333, 0.5, 0.4606], ["N", 0.0, 0.8333, 0.4606], ["N", 1.0, 0.3333, 0.4606], ["Ga", 0.1667, 0.6667, 0.4201], ["Ga", 0.3333, 1.0, 0.4201], ["Ga", 0.1667, 0.1667, 0.4201], ["Ga", 0.3333, 0.5, 0.4201], ["Ga", 0.5, 0.8333, 0.4201], ["Ga", 0.5, 0.3333, 0.4201], ["Ga", 0.6667, 0.6667, 0.4201], ["Ga", 0.8333, 1.0, 0.4201], ["Ga", 0.6667, 0.1667, 0.4201], ["Ga", 0.8333, 0.5, 0.4201], ["Ga", 0.0, 0.8333, 0.4201], ["Ga", 1.0, 0.3333, 0.4201], ["N", 0.0, 0.5, 0.4068], ["N", 0.1667, 0.8333, 0.4068], ["N", 0.0, 0.0, 0.4068], ["N", 0.1667, 0.3333, 0.4068], ["N", 0.3333, 0.6667, 0.4068], ["N", 0.3333, 0.1667, 0.4068], ["N", 0.5, 0.5, 0.4068], ["N", 0.6667, 0.8333, 0.4068], ["N", 0.5, 0.0, 0.4068], ["N", 0.6667, 0.3333, 0.4068], ["N", 0.8333, 0.6667, 0.4068], ["N", 0.8333, 0.1667, 0.4068], ["Ga", 0.0, 0.5, 0.3662], ["Ga", 0.1667, 0.8333, 0.3662], ["Ga", 0.0, 0.0, 0.3662], ["Ga", 0.1667, 0.3333, 0.3662], ["Ga", 0.3333, 0.6667, 0.3662], ["Ga", 0.3333, 0.1667, 0.3662], ["Ga", 0.5, 0.5, 0.3662], ["Ga", 0.6667, 0.8333, 0.3662], ["Ga", 0.5, 0.0, 0.3662], ["Ga", 0.6667, 0.3333, 0.3662], ["Ga", 0.8333, 0.6667, 0.3662], ["Ga", 0.8333, 0.1667, 0.3662], ["N", 0.1667, 0.6667, 0.353], ["N", 0.3333, 1.0, 0.353], ["N", 0.1667, 0.1667, 0.353], ["N", 0.3333, 0.5, 0.353], ["N", 0.5, 0.8333, 0.353], ["N", 0.5, 0.3333, 0.353], ["N", 0.6667, 0.6667, 0.353], ["N", 0.8333, 1.0, 0.353], ["N", 0.6667, 0.1667, 0.353], ["N", 0.8333, 0.5, 0.353], ["N", 0.0, 0.8333, 0.353], ["N", 1.0, 0.3333, 0.353], ["H", 0.3333, 1.0, 0.3318], ["H", 0.1667, 0.1667, 0.3318], ["H", 0.3333, 0.5, 0.3318], ["H", 0.5, 0.8333, 0.3318], ["H", 0.6667, 0.6667, 0.3318], ["H", 0.6667, 0.1667, 0.3318], ["H", 0.8333, 0.5, 0.3318], ["H", 0.0, 0.8333, 0.3318], ["H", 1.0, 0.3333, 0.3318], ["Ga", 0.9995, 0.502, 0.0007], ["Ga", 0.1697, 0.8325, 0.0015], ["Ga", 0.0054, 0.9994, 0.0014], ["Ga", 0.1682, 0.333, 0.0013], ["Ga", 0.3352, 0.6639, 0.9998], ["Ga", 0.3382, 0.1647, 0.9993], ["Ga", 0.4972, 0.4925, 0.0007], ["Ga", 0.6673, 0.8281, 0.0007], ["Ga", 0.5044, 0.996, 0.0007], ["Ga", 0.6705, 0.3328, 0.999], ["Ga", 0.8373, 0.6669, 0.0009], ["Ga", 0.8347, 0.1611, 0.999], ["N", 0.1694, 0.6663, 0.0135], ["N", 0.3367, 0.9977, 0.0133], ["N", 0.1737, 0.1688, 0.0135], ["N", 0.3333, 0.4976, 0.0141], ["N", 0.5011, 0.8293, 0.0138], ["N", 0.5022, 0.329, 0.0135], ["N", 0.6676, 0.6608, 0.0131], ["N", 0.8354, 0.9963, 0.0136], ["N", 0.6708, 0.1643, 0.0125], ["N", 0.8352, 0.5008, 0.0138], ["N", 0.0046, 0.8334, 0.0141], ["N", 0.9978, 0.3324, 0.0127], ["Ga", 0.1674, 0.6666, 0.0539], ["Ga", 0.334, 0.0002, 0.0539], ["Ga", 0.1685, 0.1675, 0.0539], ["Ga", 0.3334, 0.4999, 0.0541], ["Ga", 0.4998, 0.8326, 0.0539], ["Ga", 0.5003, 0.3326, 0.0536], ["Ga", 0.6667, 0.6657, 0.0537], ["Ga", 0.8333, 0.9997, 0.0538], ["Ga", 0.6676, 0.1668, 0.0533], ["Ga", 0.8332, 0.4999, 0.0539], ["Ga", 0.0005, 0.8334, 0.0543], ["Ga", 0.9991, 0.333, 0.0536], ["N", 0.0, 0.5, 0.0671], ["N", 0.1667, 0.8333, 0.0671], ["N", 0.0, 0.0, 0.0671], ["N", 0.1667, 0.3333, 0.0671], ["N", 0.3333, 0.6667, 0.0671], ["N", 0.3333, 0.1667, 0.0671], ["N", 0.5, 0.5, 0.0671], ["N", 0.6667, 0.8333, 0.0671], ["N", 0.5, 0.0, 0.0671], ["N", 0.6667, 0.3333, 0.0671], ["N", 0.8333, 0.6667, 0.0671], ["N", 0.8333, 0.1667, 0.0671], ["Ga", 0.0, 0.5, 0.1077], ["Ga", 0.1667, 0.8333, 0.1077], ["Ga", 0.0, 0.0, 0.1077], ["Ga", 0.1667, 0.3333, 0.1077], ["Ga", 0.3333, 0.6667, 0.1077], ["Ga", 0.3333, 0.1667, 0.1077], ["Ga", 0.5, 0.5, 0.1077], ["Ga", 0.6667, 0.8333, 0.1077], ["Ga", 0.5, 0.0, 0.1077], ["Ga", 0.6667, 0.3333, 0.1077], ["Ga", 0.8333, 0.6667, 0.1077], ["Ga", 0.8333, 0.1667, 0.1077], ["N", 0.1667, 0.6667, 0.1209], ["N", 0.3333, 1.0, 0.1209], ["N", 0.1667, 0.1667, 0.1209], ["N", 0.3333, 0.5, 0.1209], ["N", 0.5, 0.8333, 0.1209], ["N", 0.5, 0.3333, 0.1209], ["N", 0.6667, 0.6667, 0.1209], ["N", 0.8333, 1.0, 0.1209], ["N", 0.6667, 0.1667, 0.1209], ["N", 0.8333, 0.5, 0.1209], ["N", 0.0, 0.8333, 0.1209], ["N", 1.0, 0.3333, 0.1209], ["Ga", 0.1667, 0.6667, 0.1615], ["Ga", 0.3333, 1.0, 0.1615], ["Ga", 0.1667, 0.1667, 0.1615], ["Ga", 0.3333, 0.5, 0.1615], ["Ga", 0.5, 0.8333, 0.1615], ["Ga", 0.5, 0.3333, 0.1615], ["Ga", 0.6667, 0.6667, 0.1615], ["Ga", 0.8333, 1.0, 0.1615], ["Ga", 0.6667, 0.1667, 0.1615], ["Ga", 0.8333, 0.5, 0.1615], ["Ga", 0.0, 0.8333, 0.1615], ["Ga", 1.0, 0.3333, 0.1615], ["N", 0.0, 0.5, 0.1748], ["N", 0.1667, 0.8333, 0.1748], ["N", 0.0, 0.0, 0.1748], ["N", 0.1667, 0.3333, 0.1748], ["N", 0.3333, 0.6667, 0.1748], ["N", 0.3333, 0.1667, 0.1748], ["N", 0.5, 0.5, 0.1748], ["N", 0.6667, 0.8333, 0.1748], ["N", 0.5, 0.0, 0.1748], ["N", 0.6667, 0.3333, 0.1748], ["N", 0.8333, 0.6667, 0.1748], ["N", 0.8333, 0.1667, 0.1748], ["Ga", 0.0, 0.5, 0.2153], ["Ga", 0.1667, 0.8333, 0.2153], ["Ga", 0.0, 0.0, 0.2153], ["Ga", 0.1667, 0.3333, 0.2153], ["Ga", 0.3333, 0.6667, 0.2153], ["Ga", 0.3333, 0.1667, 0.2153], ["Ga", 0.5, 0.5, 0.2153], ["Ga", 0.6667, 0.8333, 0.2153], ["Ga", 0.5, 0.0, 0.2153], ["Ga", 0.6667, 0.3333, 0.2153], ["Ga", 0.8333, 0.6667, 0.2153], ["Ga", 0.8333, 0.1667, 0.2153], ["N", 0.1667, 0.6667, 0.2286], ["N", 0.3333, 1.0, 0.2286], ["N", 0.1667, 0.1667, 0.2286], ["N", 0.3333, 0.5, 0.2286], ["N", 0.5, 0.8333, 0.2286], ["N", 0.5, 0.3333, 0.2286], ["N", 0.6667, 0.6667, 0.2286], ["N", 0.8333, 1.0, 0.2286], ["N", 0.6667, 0.1667, 0.2286], ["N", 0.8333, 0.5, 0.2286], ["N", 0.0, 0.8333, 0.2286], ["N", 1.0, 0.3333, 0.2286], ["H", 0.3333, 1.0, 0.2497], ["H", 0.1667, 0.1667, 0.2497], ["H", 0.3333, 0.5, 0.2497], ["H", 0.5, 0.8333, 0.2497], ["H", 0.6667, 0.6667, 0.2497], ["H", 0.6667, 0.1667, 0.2497], ["H", 0.8333, 0.5, 0.2497], ["H", 0.0, 0.8333, 0.2497], ["H", 1.0, 0.3333, 0.2497], ["O", 0.9912, 0.1441, 0.7659], ["In", 0.0333, 0.8081, 0.7014], ["Ge", 0.5393, 0.1868, 0.694], ["O", 0.9985, 0.4838, 0.6178], ["Ge", 0.1081, 0.3434, 0.6914], ["Ge", 0.3565, 0.9938, 0.9474], ["O", 0.6962, 0.4824, 0.7704], ["O", 0.0274, 0.0008, 0.6182], ["O", 0.8497, 0.9004, 0.9212], ["Ge", 0.0469, 0.688, 0.9418], ["In", 0.0245, 0.561, 0.8793], ["O", 0.4775, 0.3914, 0.8139], ["O", 0.037, 0.022, 0.9641], ["O", 0.3567, 0.1845, 0.6203], ["O", 0.8637, 0.9858, 0.6595], ["O", 0.613, 0.1395, 0.6622], ["O", 0.6758, 0.345, 0.7079], ["O", 0.8462, 0.1813, 0.6201], ["O", 0.4621, 0.4616, 0.9633], ["In", 0.6745, 0.9579, 0.9347], ["Ge", 0.6545, 0.49, 0.8072], ["O", 0.977, 0.9704, 0.8173], ["In", 0.6264, 0.7138, 0.8749], ["Ge", 0.0002, 0.3418, 0.6321], ["O", 0.1869, 0.8418, 0.9607], ["O", 0.5407, 0.5168, 0.6734], ["O", 0.9712, 0.1811, 0.707], ["O", 0.0633, 0.7264, 0.8534], ["In", 0.035, 0.99, 0.7755], ["O", 0.8374, 0.8387, 0.8634], ["In", 0.3795, 0.1752, 0.8107], ["O", 0.9017, 0.1222, 0.8657], ["O", 0.3616, 0.9408, 0.7607], ["O", 0.3025, 0.3354, 0.8666], ["Ge", 0.2725, 0.4723, 0.8751], ["O", 0.1663, 0.9986, 0.8754], ["In", 0.2298, 0.7967, 0.7884], ["O", 0.5017, 0.2846, 0.9015], ["O", 0.6521, 0.8041, 0.9632], ["O", 0.1245, 0.4635, 0.8622], ["Ge", 0.3121, 0.8382, 0.6322], ["O", 0.0681, 0.9492, 0.6702], ["O", 0.1368, 0.951, 0.7342], ["In", 0.5114, 0.1021, 0.8843], ["Ge", 0.2135, 0.9006, 0.8553], ["O", 0.6047, 0.52, 0.8669], ["O", 0.1557, 0.2138, 0.6757], ["Ge", 0.8202, 0.2072, 0.8816], ["O", 0.0165, 0.5381, 0.9623], ["O", 0.5514, 0.8341, 0.6765], ["O", 0.781, 0.4515, 0.8218], ["O", 0.6958, 0.1877, 0.8559], ["O", 0.0281, 0.7678, 0.7935], ["O", 0.4081, 0.6323, 0.8609], ["O", 0.9536, 0.7146, 0.9143], ["In", 0.3249, 0.335, 0.6479], ["In", 0.7084, 0.5525, 0.6975], ["O", 0.3664, 0.1468, 0.9613], ["In", 0.9173, 0.764, 0.8299], ["O", 0.8014, 0.2615, 0.7609], ["O", 0.1382, 0.6428, 0.9163], ["O", 0.6848, 0.1003, 0.9056], ["O", 0.4508, 0.1992, 0.8525], ["Ge", 0.306, 0.0496, 0.7475], ["Ge", 0.0097, 0.1466, 0.9483], ["O", 0.8346, 0.724, 0.617], ["O", 0.3591, 0.979, 0.9128], ["O", 0.6545, 0.838, 0.6209], ["Ge", 0.5075, 0.1802, 0.6362], ["In", 0.8092, 0.9826, 0.8316], ["O", 0.7194, 0.6651, 0.8146], ["O", 0.5067, 0.0292, 0.7108], ["O", 0.6479, 0.3183, 0.6195], ["Ge", 0.4227, 0.7816, 0.843], ["O", 0.2809, 0.4706, 0.6758], ["In", 0.4551, 0.6212, 0.696], ["O", 0.5583, 0.7858, 0.9084], ["Ge", 0.4326, 0.8729, 0.6929], ["Ge", 0.8259, 0.1183, 0.765], ["O", 0.8437, 0.125, 0.9602], ["Ge", 0.7633, 0.8435, 0.7352], ["In", 0.6427, 0.6527, 0.6387], ["O", 0.4717, 0.0048, 0.6192], ["O", 0.3583, 0.7273, 0.7166], ["In", 0.6318, 0.2857, 0.7518], ["O", 0.9023, 0.9129, 0.7112], ["O", 0.769, 0.0909, 0.8015], ["O", 0.9925, 0.3549, 0.6673], ["O", 0.4354, 0.1954, 0.7288], ["O", 0.6045, 0.8661, 0.8463], ["O", 0.4739, 0.4904, 0.6192], ["O", 0.4438, 0.2199, 0.6684], ["Ge", 0.9916, 0.0579, 0.6869], ["O", 0.3331, 0.7276, 0.8128], ["O", 0.6582, 0.5982, 0.9237], ["In", 0.5562, 0.3739, 0.9395], ["O", 0.3259, 0.6384, 0.9623], ["O", 0.3668, 0.8849, 0.8635], ["O", 0.4953, 0.9767, 0.962], ["O", 0.8955, 0.3711, 0.897], ["O", 0.8461, 0.8097, 0.7626], ["O", 0.1199, 0.6847, 0.6948], ["In", 0.9934, 0.0114, 0.8872], ["In", 0.1566, 0.4885, 0.9388], ["O", 0.3289, 0.8872, 0.667], ["O", 0.6913, 0.3483, 0.9623], ["O", 0.2557, 0.9582, 0.8211], ["O", 0.1667, 0.8352, 0.6187], ["O", 0.3043, 0.4926, 0.9114], ["O", 0.5519, 0.1919, 0.7904], ["O", 0.15, 0.3324, 0.6201], ["O", 0.3396, 0.7064, 0.6205], ["O", 0.8891, 0.7013, 0.9632], ["O", 0.8789, 0.6299, 0.7211], ["O", 0.1278, 0.3164, 0.963], ["Ge", 0.9343, 0.8714, 0.6428], ["O", 0.1374, 0.451, 0.7215], ["In", 0.727, 0.2473, 0.8137], ["In", 0.6949, 0.0089, 0.6473], ["Ge", 0.8226, 0.7377, 0.9319], ["O", 0.2547, 0.1222, 0.7754], ["O", 0.7104, 0.9625, 0.7459], ["In", 0.9011, 0.6429, 0.7627], ["In", 0.4857, 0.6327, 0.939], ["Ge", 0.4699, 0.3506, 0.8695], ["O", 0.0396, 0.18, 0.9137], ["Ge", 0.1634, 0.6194, 0.7229], ["O", 0.8201, 0.7204, 0.6672], ["O", 0.6301, 0.6819, 0.7218], ["O", 0.1108, 0.6468, 0.7554]]}, "definitions": "The barrier for holes is the channel's valence edge less the insulator's, and that for electrons is the insulator's conduction edge less the channel's. By our own rule, the glass's valence edge passes over one filled level for every 20 anions, which in oxides usually puts it 0.2 to 0.7 eV under the highest, and with nitrogen can put it further. Its conduction edge passes over up to as many empty levels that are spread over fewer than ten atoms.", "run_times": ["r²SCAN and HSE06 on the channel's crystal (4 atoms): 11 s on 16 vCPUs (Intel Xeon).", "melt, quench and vibrations of the glass with PET-MAD, 6 runs (110 atoms): 1,617 to 2,341 s each on 4 vCPUs (AMD EPYC).", "r²SCAN relaxation of the glass in the DFT code, 6 runs (110 atoms): 145 to 661 s each on 16 vCPUs (AMD EPYC).", "levels of the glass in the DFT code, once with HSE06 and twice with dielectric-dependent PBE0, 6 runs (110 atoms): 272 to 592 s each on 16 vCPUs (AMD EPYC, Intel Xeon).", "melt and quench of the insulator on the channel with PET-MAD, 10 runs (298 atoms): 800 to 2,537 s each on 16 vCPUs (AMD EPYC, Intel Xeon).", "r²SCAN relaxation of the stack in the DFT code, 10 runs (388 atoms): 312 to 782 s each on 16 vCPUs (AMD EPYC, Intel Xeon)."]}